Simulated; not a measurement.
{"formula": "HfFeRhIn", "space_group": "F-43m", "property": "relaxed structure and formation energy", "method": {"name": "r²SCAN", "program": "dft", "known_error": "On magnetic metals in our tests, it missed measured formation enthalpies by 0.08 eV per atom and volumes by 2% on average. Its competing phases and elements may have used any of our builds. Put on one zero, their energies agreed within 0.13 meV per atom in nine of ten, but about one magnetic run in fifty ended in another state."}, "notes": ["A learned potential took the relaxation's first steps, and DFT finished it. No distortion of lower symmetry was looked for, except any that an order of spins or orbitals brings, so the crystal may be unstable against one.", "The hull is built from a list of measured and predicted phases of these elements, in the same method. Most of those were relaxed by a learned potential and then loosely by DFT, which in a few left the potential's cell as it was.", "In our tests the cohesive energies of 22 transition metals missed by 0.4 eV per atom on average, and a compound carries its elements' errors in proportion.", "The states at the Fermi level are averaged over about 0.1 eV.", "Our list of phases has no other structure of this formula, so none was compared.", "r²SCAN puts the magnetic metals Cr, Fe and Co too low in energy beside many of their compounds, so one that has been made can seem unstable, most of all where that element is among its competing phases. In our tests, the formation energies of CoSb, Co₂P, Zr₂Co, HfCo₂, FeGe, FeSi and Cr₃Si lay about 0.1 to 0.2 eV per atom above measured ones, but those of Pt's alloys with Cr or Fe (CrPt₃, FePt, FePt₃ and Fe₃Pt) lay about as far below.", "r²SCAN can give a metal moments that are too large, or that the real one lacks, and can choose the wrong order."], "caution": "Some of these results are doubtful; see the notes after them.", "values": {"formation_energy_eV_per_atom": -0.431, "energy_above_hull_meV_per_atom": 112, "cohesive_energy_eV_per_atom": 5.15, "band_gap_eV": 0.0, "states_at_fermi_level_per_eV_per_atom": 0.36, "unenhanced_sommerfeld_coefficient_mJ_per_K2_per_mol_of_atoms": 0.84, "density_g_per_cm3": 11.4, "volume_Å3_per_atom": 16.46, "magnetic_order": "antiferromagnetic", "kind_of_order_is_decided_in_this_method": true, "net_moment_μB_per_formula_unit": 0.0, "formation_energy_with_spin_orbit_eV_per_atom": -0.434, "band_gap_with_spin_orbit_eV": 0.0, "states_at_fermi_level_with_spin_orbit_per_eV_per_atom": 0.37, "dimensions_of_bonding": 3, "is_polar": null, "nearest_neighbours_Å": {"Fe–In": 2.78, "Hf–Fe": 2.78, "Rh–In": 2.78}, "neighbours": {"Hf": "4 Fe at 2.78 Å, 4 Rh at 2.78 Å and 6 In at 3.20 Å", "Fe": "4 Hf at 2.78 Å, 4 In at 2.78 Å and 6 Rh at 3.20 Å", "Rh": "4 In at 2.78 Å, 4 Hf at 2.78 Å and 6 Fe at 3.20 Å", "In": "4 Fe at 2.78 Å, 4 Rh at 2.78 Å and 6 Hf at 3.20 Å"}, "lowest_mixture_of_other_formulas": [{"formula": "Hf2Rh3In2", "space_group": "R-3m", "share_of_atoms": 0.5, "formation_energy_eV_per_atom": -0.807, "structure_is_from": "Alexandria"}, {"formula": "HfFe2", "space_group": "Fd-3m", "share_of_atoms": 0.286, "formation_energy_eV_per_atom": -0.256, "structure_is_from": "the Materials Project"}, {"formula": "RhIn3", "space_group": "P4_2/mnm", "share_of_atoms": 0.143, "formation_energy_eV_per_atom": -0.392, "structure_is_from": "the Materials Project"}, {"formula": "HfFe5", "space_group": "F-43m", "share_of_atoms": 0.071, "formation_energy_eV_per_atom": -0.133, "structure_is_by_analogy": true}], "energy_above_that_mixture_meV_per_atom": 112}, "structure": {"cell": {"a": 6.41}, "sites": [["Hf", "4a", 0, 0, 0], ["Fe", "4c", 0.25, 0.25, 0.25], ["Rh", "4d", 0.75, 0.75, 0.75], ["In", "4b", 0.5, 0.5, 0.5]], "relaxed_in": "r²SCAN", "before_relaxation": {"source": "a calculated one from the Open Quantum Materials Database", "space_group": "F-43m", "cell": {"a": 6.349}, "sites": [["Hf", "4a", 0, 0, 0], ["Fe", "4c", 0.25, 0.25, 0.25], ["Rh", "4d", 0.75, 0.75, 0.75], ["In", "4b", 0.5, 0.5, 0.5]]}}, "notes_on_the_results": {"notes": ["The values with spin–orbit coupling rest on a further run, with no atom moved and the spins started along c. All the others leave it out. The coupling's change in the states at the Fermi level is only rough, above all near a band's edge, since its tetrahedra aren't corrected for the bands' curvature.", "The formation energy is relative to hcp Hf, ferromagnetic bcc Fe, fcc Rh and tetragonal In.", "In its magnetic order, a distortion strains the crystal by up to 1.3% and shifts atoms by up to 0.01 Å, which is averaged out in the structure that is given.", "The search for the ground state has two passes, and its times and messages cover both. That descent is used where it ends clearly lower. The competing phases had no such descent, so a magnetic one may have a lower state too, which would raise the crystal against it.", "The filling of the orbitals can lower the symmetry, and so split sites and k-points that would be equivalent. The space group, polarity and names of k-points here are those of the structure with any slight distortion averaged out. To within 0.01 Å, the relaxed atoms themselves have the space group Imm2."]}, "run_times": {"relaxation_and_ground_state": ["The learned potential PET-OMat, first guess at the structure, which DFT may not use (4 atoms): 8 s on 4 vCPUs (AMD EPYC).", "r²SCAN single point, 8 runs: from 7 s (4 atoms, 8×8×8 k-mesh, light settings) to 72 s (16 atoms, 128 k-points, spin-polarised, light settings) on 4 vCPUs (Intel Xeon), summing to 3.6 min.", "r²SCAN single point, 3 runs (16 atoms, spin-polarised): from 22 s (128 k-points, light settings) to 38 s (864 k-points) on 16 vCPUs, summing to 87 s.", "r²SCAN relaxation, 2 runs (4 atoms, spin-polarised): 18 s (9×9×9 k-mesh, 2 steps) and 21 s (8×8×8 k-mesh, 5 steps) on 4 vCPUs (Intel Xeon).", "r²SCAN relaxation, 5 runs (spin-polarised): from 11 s (4 atoms, 15×15×15 k-mesh, 5 steps) to 25 s (16 atoms, 144 k-points, 5 steps) on 16 vCPUs (AMD EPYC), summing to 87 s.", "r²SCAN single point, 4 runs (spin-polarised, light settings): from 15 s (4 atoms, 8×8×8 k-mesh) to 84 s (8 atoms, 216 k-points) on 4 vCPUs (Intel Xeon), summing to 3.3 min.", "r²SCAN single point (8 atoms, 1,728 k-points, spin-polarised): 64 s on 16 vCPUs (AMD EPYC).", "r²SCAN relaxation (8 atoms, 294 k-points, spin-polarised, 6 steps): 39 s on 16 vCPUs (AMD EPYC).", "r²SCAN search for the lowest filling of the orbitals, 4 runs (spin-polarised, light settings): from 65 s (4 atoms, 8×8×8 k-mesh) to 2.1 min (4 atoms, 432 k-points) on 4 vCPUs (Intel Xeon), summing to 6.7 min.", "r²SCAN relaxation, 9 runs (spin-polarised): from 17 s (4 atoms, 8×8×8 k-mesh, 4 steps) to 6.6 min (8 atoms, 640 k-points, 6 steps) on 4 vCPUs (Intel Xeon), summing to 22 min.", "r²SCAN single point, 2 runs (spin-polarised): 9 s (4 atoms, 5×5×5 k-mesh) and 49 s (8 atoms, 256 k-points, light settings) on 4 vCPUs (Intel Xeon).", "r²SCAN single point with band energies (8 atoms, 640 k-points, bands at 300 k-points, spin-polarised): 2.6 min on 4 vCPUs (Intel Xeon).", "r²SCAN single point with density of states (8 atoms, 245 k-points, 1,960-point k-mesh for the density of states, spin-polarised): 86 s on 4 vCPUs (Intel Xeon).", "r²SCAN+SOC single point with density of states (8 atoms, 245 k-points, 1,960-point k-mesh for the density of states): 8.1 min on 4 vCPUs (Intel Xeon).", "Together these used 4.5 vCPU-hours."]}}